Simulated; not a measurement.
{"step": "Pt(CH3)2* → Pt(CH2)(CH3)* + H*", "face": "PtSi(011)", "about": "Part of a network of reactions for the thermal atomic layer deposition of PtSi on itself. The slab was cut from the crystal at rev-vdW-DF2's lattice (a = 5.657, b = 3.626, c = 5.967 Å), and is 8.2 Å thick, with its lowest 50% of atoms held and Si outermost. In rev-vdW-DF2 it had the lowest surface energy of 37 endings of 9 low-index faces that aren't polar, each in its smallest cell, at chemical potentials midway between those of the film's equilibria with its two neighbouring solids. In rev-vdW-DF2's tests of this slab with Cl, CO and an adatom, a finer k-mesh than the energies' moved an energy of adsorption by up to 0.02 eV (1.4%), and more held layers by 0.11 eV (9.7%), where the percentages are of those energies' mean size.", "method": "Plane-wave PAW DFT in our DFT code. rev-vdW-DF2 made the structures and vibrations, from starts that learned potentials proposed, and r²SCAN+rVV10, optB88-vdW and RPBE are single points on those structures. optB88-vdW is close kin to rev-vdW-DF2, so their agreement shows little, and RPBE has no dispersion, so it binds large fragments too weakly. A star marks what is adsorbed. Each fragment is alone in its cell on a clean face, where a film that grows is crowded and rough. Energies are electronic, with no zero-point energy unless they say so. The slab is Pt48Si48, with its lowest 48 atoms held, in a cell of 1.58 nm² by 25 Å, with a dipole correction. Its k-mesh is 2×2 shifted for structures and 2×2 shifted for energies, which are extrapolated from a Gaussian smearing of 0.2 eV. Each energy had a search for lower electronic states. rev-vdW-DF2's also tested for a magnet, and the other methods have spin only where it found one. Wavenumbers are with the slab held still, so by the reduced mass the stretch of a bond to one of its atoms is too low, by up to about half where that atom is much the lighter. Reactants and products are each at their lowest found, and apart, from runs that aren't among those timed here. Atoms count as bonded within 1.22 times the sum of their covalent radii plus 0.1 Å, and hollows of different stacking aren't told apart.", "search": "The learned potential PET-MAD began 18 scans and 40 guesses with the bonds half made, and refined the lowest, which it also tried at 24 other places. Another learned potential climbed from 32 copies of the lowest tops. DFT tried 4 of the lowest paths, and a lower one may exist. Moves between sites and conformers are taken to be faster than the step. One calculator jumped between all these structures, which is the likely cause of any warning on its trajectory's energy.", "known_errors": ["Against 15 barriers of small molecules on Ru, Rh, Ir and NiAl, derived from measurements (three are those of functionals that match molecular beams, one of them RPBE), the mean absolute error was 0.41 eV (46% of the mean size) in rev-vdW-DF2, 0.50 (55%) in r²SCAN+rVV10, 0.35 (39%) in optB88-vdW and 0.16 (18%) in RPBE. On average rev-vdW-DF2 put the 7 from the gas 0.56 eV (77%) too low, the 5 splittings on the surface 0.29 eV (31%) too low and the 3 recombinations 0.28 eV (22%) too high. In rev-vdW-DF2, 29 differences between them of over 0.2 eV (0.87 on average) were 58% off, and 86% had the right sign. So rev-vdW-DF2 missed our pass mark (0.2 eV and 25%, with differences under 50% off and 85% right in sign). RPBE met it. Trends between faces are barely tested. No measured case had a halogen, a precursor or a large ligand, or was on Mo or a silicide.", "In all 26 whole reactions that were checked against tabulated enthalpies (of metal halides, carbonyls and RuO₄), all four methods put the way from the gaseous precursor to the film too far uphill, by a mean 1.6 to 1.9 eV a molecule (47% to 57% of the mean size). Their spread doesn't show this error, and how it's shared among the steps is unknown.", "A random 162 steps were searched again on PET-MAD alone, about three times as hard and from another seed. In rev-vdW-DF2 its top was over 0.1 eV lower (about 14% of a typical barrier) in 24, and that much higher in 11. Only 10 of the lower ones were converged saddles that lead to the products, and those were at most 0.5 eV lower.", "As a test of the program alone, VASP made r²SCAN+rVV10 single points on the same structures for 1099 steps of smaller fragments without spin. Its barriers differed from our DFT code's by a mean 0.004 eV (0.6% of their mean size), and by at most 0.03."], "outcome": "The top is a saddle that was converged on DFT's forces, with a negative curvature along its mode. DFT relaxations from its two sides gave the structures before and after it. Those could stop at 0.05 eV/Å, so either may be a shelf and no true minimum.", "top_above_the_reactants_eV": {"rev-vdW-DF2": 1.53, "r²SCAN+rVV10": 1.63, "optB88-vdW": 1.56, "RPBE": 1.91, "range": "0.38 eV, 23% of their mean size (0.10 eV without RPBE)"}, "reaction_energy_eV": {"rev-vdW-DF2": 0.02, "r²SCAN+rVV10": -0.15, "optB88-vdW": -0.02, "RPBE": 0.09, "range": "0.24 eV, of values near zero (0.17 eV without RPBE)", "signs": "differ, but only by RPBE's"}, "rates": {"about": "By transition-state theory, at kT/h over the highest in free energy of the top and the two sides, with no tunnelling, diffusion or count of equivalent paths. Where two fragments meet, a constant is per site, and is to be multiplied by both coverages. The adsorbate's atoms vibrate harmonically on a rigid slab, with imaginary modes and those under 50 cm⁻¹ raised to that, which understates the entropy of what is loosely bound.", "°C": [200, 300, 400], "forward": {"rev-vdW-DF2_zero_point_change_to_the_top_eV": -0.14, "rev-vdW-DF2_prefactor_over_the_top_at_300_°C_per_s": "1.2e+12", "log10_rate_constant_per_s": {"rev-vdW-DF2": [-2.7, -0.1, 1.7], "r²SCAN+rVV10": [-3.8, -1.0, 1.0], "optB88-vdW": [-3.1, -0.4, 1.5], "RPBE": [-6.8, -3.5, -1.1], "range": [4.1, 3.4, 2.8], "range_without_RPBE": [1.1, 0.9, 0.7]}}, "backward": {"rev-vdW-DF2_zero_point_change_to_the_top_eV": -0.03, "rev-vdW-DF2_prefactor_over_the_top_at_300_°C_per_s": "5.3e+12", "log10_rate_constant_per_s": {"rev-vdW-DF2": [-3.1, -0.3, 1.6], "r²SCAN+rVV10": [-5.9, -2.6, -0.3], "optB88-vdW": [-3.8, -0.9, 1.1], "RPBE": [-6.4, -3.0, -0.7], "range": [3.3, 2.7, 2.3], "range_without_RPBE": [2.8, 2.3, 1.9]}}}, "in_rev-vdW-DF2": {"apart": {"Pt(CH3)2*": "Pt to 2 Pt and 2 Si", "Pt(CH2)(CH3)*": "Pt to 1 Pt and 2 Si; C to 1 Si", "H*": "H to 1 Si"}, "along_the_path": {"before": {"eV_against_the_top_on_the_structures_mesh": -1.28, "parting_C6–H8_Å": 1.1, "bonded": "Pt to 4 Pt and 2 Si"}, "top": {"eV_against_the_top_on_the_structures_mesh": 0.0, "parting_C6–H8_Å": 1.77, "bonded": "Pt to 2 Pt and 2 Si; H to 1 Si"}, "after": {"eV_against_the_top_on_the_structures_mesh": -0.34, "parting_C6–H8_Å": 3.68, "bonded": "Pt to 2 Pt and 2 Si; H to 1 Si"}}, "at_the_top": {"bonds_to_the_slab_Å": {"Pt1–Si(s)": [2.42, 2.86], "Pt1–Pt(s)": [2.71, 2.96], "H8–Si(s)": [1.57]}, "own_bonds_Å": {"Pt1–C2": 2.09, "C2–H3": 1.1, "C2–H4": 1.1, "C2–H5": 1.1, "Pt1–C6": 1.95, "C6–H7": 1.1, "C6–H9": 1.1}, "bader_charge_e": -0.64, "bader_charges_e": {"Pt1": -0.04, "C2": -0.09, "H3": 0.01, "H4": 0.01, "H5": 0.01, "C6": -0.18, "H7": 0.05, "H8": -0.47, "H9": 0.06}, "work_function_eV": {"clean": 5.07, "with_it": 4.79}, "d_band_centre_of_the_bonded_atoms_when_clean_eV": -3.4, "largest_move_of_a_slab_atom_Å": 0.12, "wavenumbers_cm-1": "760i 49 64 91 98 111 149 195 282 507 515 614 722 790 812 844 916 1187 1312 1397 1405 1674 2937 2946 3033 3045 3052", "structure_Å": "Pt1 0.00 0.00 0.89; C2 0.23 1.40 2.41; H3 -0.20 1.02 3.35; H4 -0.27 2.34 2.13; H5 1.31 1.57 2.52; C6 0.88 -1.28 2.08; H7 1.37 -0.94 3.00; H8 2.42 -1.93 1.51; H9 0.50 -2.31 2.11; Si(s) -0.38 -0.23 -1.94; Pt(s) -0.14 2.09 -1.22; Pt(s) 1.99 0.07 -0.96; Si(s) -2.09 0.88 0.03; Si(s) 2.73 -2.09 -0.02"}}, "doubts": ["Some of these results are doubtful; see the notes after them."], "notes_on_the_results": {"doubts": ["Pt(CH3)2* has a pose 0.10 eV lower in rev-vdW-DF2 that counts as broken, though its Pt–C distance is only 2.73 Å, so its energy depends on where a bond is taken to end."]}, "run_times": ["a search for a fragment's poses with the learned potential PET-MAD (105 atoms): 608 s on 16 vCPUs (AMD EPYC).", "a search for a step's saddles with the learned potential PET-MAD (105 atoms): 1,864 s on 16 vCPUs (AMD EPYC).", "rev-vdW-DF2 search for a saddle and its ends in our DFT code, with the learned potential PET-MAD choosing the steps, 2 runs (105 atoms): 911 to 4,496 s each on 16 vCPUs (AMD EPYC, Intel Xeon).", "rev-vdW-DF2 relaxation of a slab in our DFT code (96 atoms): 43 s on 16 vCPUs (AMD EPYC).", "rev-vdW-DF2 single point on a slab in our DFT code, with a search for lower electronic states, 3 runs (96 to 105 atoms): 25 to 443 s each on 16 vCPUs (AMD EPYC, Intel Xeon).", "r²SCAN+rVV10 single point on a slab in our DFT code, with a search for lower electronic states, 2 runs (96 to 105 atoms): 137 to 280 s each on 16 vCPUs (AMD EPYC, Intel Xeon).", "optB88-vdW single point on a slab in our DFT code, with a search for lower electronic states, 2 runs (96 to 105 atoms): 42 to 53 s each on 16 vCPUs (AMD EPYC).", "RPBE single point on a slab in our DFT code, with a search for lower electronic states, 2 runs (96 to 105 atoms): 25 to 41 s each on 16 vCPUs (AMD EPYC, Intel Xeon).", "searches for saddles and their ends with a learned potential, and not DFT (105 atoms): 25 s on one shared H100.", "rev-vdW-DF2 force constants of an adsorbate by finite differences in our DFT code, 2 runs (105 atoms): 503 to 652 s each on 16 vCPUs (AMD EPYC)."]}